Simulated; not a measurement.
{"formula": "C10H6OS2", "space_group": "P2_12_12_1", "property": "orbital make-up of the electronic states", "method": {"name": "r²SCAN+rVV10, with Löwdin's projections of the states", "program": "our DFT code", "known_error": "In our tests on 61 crystals, our DFT code and VASP agreed within 0.05 eV on a centre and 1 point on a share nine times in ten, but another choice of orbitals often changes a share by 10 to 60% of itself, and typically moves a centre by 0.1 eV, or by 0.3 for an early metal's d and 0.7 for a metal's p."}, "notes": ["Our DFT code projects the states on free atoms' orbitals, made orthogonal by Löwdin's method, and our own script averages over energy, so counts and shares are approximate.", "A shell's centre is the mean energy of the middle 80% of its filled states, over all its element's atoms, and its marks are the means around their 10% and 90% points. Its count includes its share of the bonds, so a formally empty shell has one too.", "Energies are from the valence-band top, and states are counted down to −12 eV. A shell may have gaps between its marks, so its centre is a mean and needn't be a level. Weight in a distant band can pull a mark far out, and the centre too.", "The shares of the highest filled and the lowest empty state are means over any states that are degenerate with them. Those within 0.3 eV can differ, since a flatter band nearby can outweigh that state.", "The rest of the states lies in shells that aren't named, such as most elements' outer s, or in no orbital, as between the atoms.", "The remaining notes are on the crystal's structure and ground state.", "In a crystal of molecules, the gap in r²SCAN+rVV10 was typically 35 to 45% narrower than by G₀W₀ in our tests."], "caution": "Some of these results are doubtful; see the notes after them.", "values": {"filled_shells": {"C 2p": {"electrons_per_atom": 2.7, "centre_eV": -5.27, "lower_mark_eV": -9.7, "upper_mark_eV": -1.1}, "H 1s": {"electrons_per_atom": 0.7, "centre_eV": -6.92, "lower_mark_eV": -10.1, "upper_mark_eV": -4.6}, "O 2p": {"electrons_per_atom": 4.1, "centre_eV": -6.31, "lower_mark_eV": -10.2, "upper_mark_eV": -2.9}, "S 3p": {"electrons_per_atom": 3.8, "centre_eV": -3.9, "lower_mark_eV": -7.8, "upper_mark_eV": -1.3}}, "shares_within_0.3_eV_of_the_valence_band_top_percent": {"C 2p": 96, "S 3p": 2, "the rest": 2}, "shares_within_0.3_eV_of_the_conduction_band_bottom_percent": {"C 2p": 76, "S 3p": 14, "O 2p": 5, "the rest": 5}, "shares_of_the_highest_filled_state_percent": {"C 2p": 95, "S 3p": 3, "the rest": 2}, "shares_of_the_lowest_empty_state_percent": {"C 2p": 77, "S 3p": 14, "O 2p": 4, "the rest": 5}}, "structure": {"cell": {"a": 5.674, "b": 9.324, "c": 16.61}, "sites": [["C", "4a", -0.0016, 0.082, 0.4238], ["C", "4a", 0.0527, 0.2295, 0.8832], ["C", "4a", 0.0615, 0.4663, 0.0254], ["C", "4a", 0.06, 0.651, 0.679], ["C", "4a", 0.0801, 0.349, 0.2512], ["C", "4a", 0.1046, 0.9422, 0.5338], ["C", "4a", 0.1084, 0.8321, 0.5935], ["C", "4a", 0.2017, 0.4599, 0.2862], ["C", "4a", 0.2071, 0.1463, 0.4449], ["C", "4a", 0.2197, 0.2885, 0.1902], ["H", "4a", 0.095, 0.8157, 0.2313], ["H", "4a", 0.1086, 0.6166, 0.1265], ["H", "4a", 0.1439, 0.5287, 0.3345], ["H", "4a", 0.2197, 0.4026, 0.0316], ["H", "4a", 0.2262, 0.2143, 0.9084], ["H", "4a", 0.2061, 0.7634, 0.9169], ["O", "4a", 0.186, 0.1788, 0.1378], ["S", "4a", 0.0219, 0.5114, 0.7449], ["S", "4a", 0.1688, 0.9345, 0.0272]], "relaxed_in": "r²SCAN+rVV10", "starting_structure": "a measured one from the Crystallography Open Database"}, "ground_state": {"method": "r²SCAN+rVV10", "program": "our DFT code", "energy_above_hull_meV_per_atom": 268, "magnetic_order": "none"}, "notes_on_the_results": {"notes": ["What a shell has below the lowest energy that is counted, as in the 2s bands of N, O and F, is left out, so its count can be short. That limit may run through a band here, so the marks and centres of H 1s and O 2p may depend on it."]}, "run_times": {"this_property": ["Our DFT code, r²SCAN+rVV10 single point with density of states (76 atoms, 45 k-points, 240-point k-mesh for the density of states): 4.1 min on 16 vCPUs (AMD EPYC)."]}}